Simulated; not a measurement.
{"material": "amorphous Si₀.₆La₀.₄O₁.₈ on InGaAs₂", "family": "amorphous insulators on silicon, germanium and other cubic channels", "design": {"channel": "InGaAs2", "host": "Si", "guest": "La", "share": 0.4, "nitrogen": 0}, "what": "one periodic stack of amorphous Si₀.₆La₀.₄O₁.₈ and InGaAs₂(001), with two interfaces", "formula": "Ga24In24La20As40O102Si30", "method": "A stack is periodic, with two abrupt interfaces on InGaAs₂(001), and has no native oxide, interlayer, hydrogen or fixed charge. Both of the channel's faces end in Ga and In. The insulator has just enough extra anions to take the electrons of the faces' cut bonds. The channel is an unstrained, ordered cell of eight atoms, and not a random alloy. The insulator was melted and quenched between the faces by the learned potential PET-MAD, with every mass set to 25 u, under restraints that keep the channel whole, its back bonds free of anions, the anions apart and the film unpolarised. Then r²SCAN relaxed it for up to about eight steps at one k-point, with the channel's inner planes held, and lined up the two sides by the potentials at their atoms. The insulator's edges are medians over 6 cells of the glass alone, which PET-MAD quenched and r²SCAN relaxed. They are from PBE0 with 1/ε∞ of exact exchange, in one snapshot of PET-MAD's zero-point and 300 K vibrations. The channel's edges are HSE06's at r²SCAN's lattice, with the valence edge raised as spin–orbit coupling raises r²SCAN's. The code is our DFT code, but for the channel's lattice and spin–orbit shift and the glass's ε∞, which are VASP's.", "check_against_measurements": {"summary": "This method failed its check, against internal photoemission from one group on 12 channels and photoemission from seven groups on silicon. Between channels, a change in the insulator's conduction edge over the channel's valence edge was 0.68 eV off (root mean square), where 0.5 was allowed and predicting no change gives 0.70. A change of insulator was 0.69 eV off for electrons, against 0.64, and 0.87 for holes, against 0.92. Without silica, both were about twice as far off as predicting no change. Against internal photoemission, the conduction edges of insulators other than silica lay 0.5 eV too low on silicon, on average, and 0.5 eV too high on germanium. Barriers for holes were 0.7 eV too high on average, and Al₂O₃'s and HfO₂'s on silicon 0.9 to 2.3 eV too high. Nine of the alloy channels weren't compared, SiGe among them. The channel's gap, which the barrier for electrons subtracts, is unchecked, as are the density, the permittivity and the bonds.", "properties": {}}, "caveats": ["The potential feels no long-range field, and it sets where the ions near the interface end up, and so the interface's dipole. Melting eight pairs again in r²SCAN moved their mean barriers by up to 0.7 eV, and the standard errors leave that out.", "A stack has a gap if r²SCAN gives it over 0.3 eV at its one k-point. The others are averaged in, and the mean is unsound if they are the majority.", "By our own rule, a cell is partly crystallised if its cations' strongest Bragg peak is over half a perfect crystal's. Glassy ones have 0.15 to 0.4 of it, and some lie between.", "The hybrid's gaps of these glasses can miss those of real films by about 2 eV either way. Silica's is 9.9 eV against a measured 8.9 (Afanas'ev and Stesmans, 2000)."], "this_stack": {"electron_barrier_ev": 3.488, "hole_barrier_ev": 3.345, "r2scan_gap_at_one_k_point_ev": 0.377}, "mean_of_all_stacks": {"electron_barrier_ev": 3.786, "hole_barrier_ev": 3.048, "percent_with_a_gap": 100.0}, "partly_crystallised": false, "strongest_bragg_peak_of_the_cations": 0.135, "mean_atom_of_the_channel_faces": {"bonds_to_insulator_anions": 2.25, "bonds_to_insulator_cations": 0.188, "bonds_along_the_face": 0.125, "share_with_under_four_bonds": 0.0}, "largest_force_left_ev_angstrom": 0.394, "quench_ps": 13.8, "structure_from_learned_potential": {"lattice_angstrom": [[11.782, 0.0, 0.0], [0.0, 11.782, 0.0], [0.0, 0.0, 33.745]], "sites_fractional": [["Ga", 0.0266, 0.0414, 0.4319], ["In", 0.2931, 0.3202, 0.4282], ["Ga", 0.0573, 0.4941, 0.4391], ["In", 0.237, 0.7434, 0.4393], ["Ga", 0.5254, 0.0327, 0.4346], ["In", 0.6875, 0.2084, 0.4446], ["Ga", 0.5047, 0.5113, 0.4352], ["In", 0.7269, 0.7183, 0.4446], ["As", 0.1266, 0.3875, 0.382], ["As", 0.3928, 0.145, 0.3928], ["As", 0.1171, 0.8801, 0.393], ["As", 0.3894, 0.6399, 0.3924], ["As", 0.6209, 0.3759, 0.3952], ["As", 0.876, 0.1432, 0.3968], ["As", 0.6214, 0.875, 0.3976], ["As", 0.8955, 0.6307, 0.3988], ["Ga", 0.9971, 0.2504, 0.3491], ["In", 0.2552, 0.0058, 0.3511], ["Ga", 0.9955, 0.7545, 0.3515], ["In", 0.2661, 0.5189, 0.3456], ["Ga", 0.5092, 0.2596, 0.3485], ["In", 0.756, 0.0026, 0.3521], ["Ga", 0.5055, 0.7585, 0.3497], ["In", 0.7606, 0.5076, 0.3532], ["As", 0.1151, 0.125, 0.3055], ["As", 0.385, 0.375, 0.3055], ["As", 0.1151, 0.625, 0.3055], ["As", 0.385, 0.875, 0.3055], ["As", 0.6151, 0.125, 0.3055], ["As", 0.885, 0.375, 0.3055], ["As", 0.6151, 0.625, 0.3055], ["As", 0.885, 0.875, 0.3055], ["Ga", 0.0, 0.0, 0.2619], ["In", 0.25, 0.25, 0.2619], ["Ga", 0.0, 0.5, 0.2619], ["In", 0.25, 0.75, 0.2619], ["Ga", 0.5, 0.0, 0.2619], ["In", 0.75, 0.25, 0.2619], ["Ga", 0.5, 0.5, 0.2619], ["In", 0.75, 0.75, 0.2619], ["As", 0.1151, 0.375, 0.2182], ["As", 0.385, 0.125, 0.2182], ["As", 0.1151, 0.875, 0.2182], ["As", 0.385, 0.625, 0.2182], ["As", 0.6151, 0.375, 0.2182], ["As", 0.885, 0.125, 0.2182], ["As", 0.6151, 0.875, 0.2182], ["As", 0.885, 0.625, 0.2182], ["Ga", 0.0, 0.25, 0.1746], ["In", 0.25, 0.0, 0.1746], ["Ga", 0.0, 0.75, 0.1746], ["In", 0.25, 0.5, 0.1746], ["Ga", 0.5, 0.25, 0.1746], ["In", 0.75, 0.0, 0.1746], ["Ga", 0.5, 0.75, 0.1746], ["In", 0.75, 0.5, 0.1746], ["As", 0.1151, 0.125, 0.1309], ["As", 0.385, 0.375, 0.1309], ["As", 0.1151, 0.625, 0.1309], ["As", 0.385, 0.875, 0.1309], ["As", 0.6151, 0.125, 0.1309], ["As", 0.885, 0.375, 0.1309], ["As", 0.6151, 0.625, 0.1309], ["As", 0.885, 0.875, 0.1309], ["Ga", 0.995, 0.0046, 0.0846], ["In", 0.2507, 0.2454, 0.087], ["Ga", 0.0037, 0.4929, 0.0855], ["In", 0.2505, 0.7459, 0.0877], ["Ga", 0.5125, 0.99, 0.09], ["In", 0.7549, 0.2464, 0.0866], ["Ga", 0.5011, 0.4975, 0.091], ["In", 0.7514, 0.7514, 0.0864], ["As", 0.1228, 0.3642, 0.039], ["As", 0.3926, 0.1089, 0.0479], ["As", 0.1317, 0.8845, 0.0435], ["As", 0.3764, 0.5994, 0.0467], ["As", 0.6233, 0.3892, 0.0476], ["As", 0.8653, 0.1209, 0.0356], ["As", 0.6258, 0.883, 0.0421], ["As", 0.8783, 0.6131, 0.0431], ["Ga", 0.0149, 0.225, 0.9981], ["In", 0.3317, 0.9322, 0.0046], ["Ga", 0.0102, 0.742, 0.0122], ["In", 0.2785, 0.4627, 0.9928], ["Ga", 0.4991, 0.2586, 0.0155], ["In", 0.6907, 0.056, 0.9788], ["Ga", 0.5105, 0.7229, 0.0158], ["In", 0.7245, 0.5217, 0.9934], ["O", 0.6419, 0.6286, 0.6493], ["La", 0.8914, 0.993, 0.6589], ["O", 0.2122, 0.916, 0.4812], ["Si", 0.0889, 0.0573, 0.8472], ["O", 0.3664, 0.2075, 0.7513], ["O", 0.3754, 0.1549, 0.6026], ["O", 0.8164, 0.7062, 0.8053], ["O", 0.0055, 0.8219, 0.6156], ["O", 0.4315, 0.9969, 0.4769], ["Si", 0.3928, 0.6679, 0.5821], ["O", 0.9812, 0.1118, 0.8727], ["La", 0.875, 0.8305, 0.551], ["O", 0.0531, 0.8045, 0.5251], ["O", 0.1441, 0.4079, 0.5576], ["O", 0.9616, 0.4701, 0.8368], ["O", 0.6035, 0.6437, 0.9795], ["O", 0.1963, 0.2618, 0.7051], ["Si", 0.9203, 0.4629, 0.7913], ["O", 0.3821, 0.2547, 0.8264], ["La", 0.1994, 0.8799, 0.5895], ["Si", 0.8525, 0.1593, 0.8837], ["Si", 0.7289, 0.6026, 0.8108], ["O", 0.3646, 0.1261, 0.6811], ["O", 0.3591, 0.7761, 0.6992], ["O", 0.4815, 0.6839, 0.8699], ["O", 0.368, 0.7711, 0.4821], ["O", 0.5658, 0.2991, 0.7839], ["O", 0.9982, 0.2307, 0.5746], ["O", 0.2947, 0.5575, 0.6918], ["O", 0.5204, 0.3616, 0.9066], ["O", 0.2234, 0.317, 0.879], ["Si", 0.689, 0.3078, 0.5394], ["O", 0.2327, 0.2073, 0.511], ["O", 0.9863, 0.1412, 0.7001], ["O", 0.9629, 0.3256, 0.9565], ["O", 0.0636, 0.7847, 0.7679], ["O", 0.305, 0.9963, 0.9477], ["O", 0.9366, 0.6485, 0.6642], ["Si", 0.6444, 0.5686, 0.6925], ["O", 0.1176, 0.6567, 0.9866], ["La", 0.3988, 0.1446, 0.5372], ["O", 0.7478, 0.9253, 0.9426], ["O", 0.3983, 0.3528, 0.6918], ["O", 0.539, 0.9898, 0.949], ["O", 0.1632, 0.7196, 0.6591], ["O", 0.0812, 0.1154, 0.9699], ["O", 0.4738, 0.8358, 0.8094], ["O", 0.4321, 0.9439, 0.8852], ["O", 0.6879, 0.9598, 0.658], ["O", 0.3884, 0.4369, 0.4624], ["La", 0.7245, 0.3062, 0.7363], ["Si", 0.8528, 0.8368, 0.9398], ["O", 0.3736, 0.9444, 0.6339], ["La", 0.8606, 0.7507, 0.734], ["O", 0.9853, 0.5775, 0.7713], ["O", 0.77, 0.3104, 0.4956], ["O", 0.4919, 0.0812, 0.7934], ["O", 0.4229, 0.8003, 0.9789], ["Si", 0.2781, 0.4892, 0.7934], ["La", 0.2868, 0.7923, 0.8615], ["Si", 0.3271, 0.0742, 0.6369], ["La", 0.5306, 0.8204, 0.648], ["O", 0.1893, 0.7502, 0.9194], ["O", 0.1199, 0.0011, 0.5466], ["O", 0.027, 0.5913, 0.9164], ["O", 0.1623, 0.1643, 0.8265], ["O", 0.7897, 0.6705, 0.5781], ["La", 0.0738, 0.2344, 0.6467], ["Si", 0.4837, 0.2679, 0.9378], ["O", 0.1528, 0.6008, 0.4625], ["O", 0.9226, 0.4188, 0.5399], ["O", 0.4017, 0.3236, 0.974], ["Si", 0.673, 0.9939, 0.7057], ["Si", 0.2473, 0.2756, 0.8354], ["La", 0.8185, 0.5329, 0.6211], ["Si", 0.3316, 0.239, 0.7058], ["O", 0.6484, 0.8198, 0.8563], ["O", 0.0447, 0.9894, 0.8071], ["O", 0.2035, 0.3698, 0.8016], ["O", 0.9932, 0.8442, 0.691], ["O", 0.9236, 0.4457, 0.4617], ["La", 0.3858, 0.9258, 0.749], ["O", 0.9368, 0.843, 0.9782], ["O", 0.7197, 0.5601, 0.8564], ["Si", 0.4234, 0.0222, 0.9251], ["La", 0.9022, 0.6816, 0.8707], ["O", 0.8822, 0.1807, 0.6342], ["O", 0.7509, 0.4006, 0.9493], ["O", 0.352, 0.9396, 0.5428], ["Si", 0.0855, 0.66, 0.7909], ["Si", 0.2924, 0.6842, 0.6721], ["O", 0.089, 0.6895, 0.8371], ["O", 0.4274, 0.5526, 0.5586], ["Si", 0.3935, 0.4798, 0.7112], ["O", 0.682, 0.1304, 0.7149], ["O", 0.992, 0.9749, 0.4794], ["Si", 0.9041, 0.3578, 0.4969], ["O", 0.3452, 0.5201, 0.8329], ["La", 0.0756, 0.1813, 0.7527], ["O", 0.1645, 0.9775, 0.8742], ["La", 0.5236, 0.4698, 0.853], ["Si", 0.0928, 0.9276, 0.5078], ["Si", 0.1409, 0.6354, 0.9401], ["O", 0.6999, 0.6561, 0.7235], ["O", 0.9903, 0.2491, 0.4959], ["O", 0.7695, 0.2259, 0.5667], ["O", 0.7169, 0.4486, 0.6898], ["O", 0.8688, 0.3011, 0.887], ["Si", 0.5507, 0.7456, 0.8333], ["O", 0.5735, 0.2469, 0.5266], ["Si", 0.3475, 0.8998, 0.4972], ["La", 0.628, 0.6221, 0.5374], ["O", 0.929, 0.3438, 0.7673], ["La", 0.2579, 0.5192, 0.5177], ["O", 0.5065, 0.7479, 0.5809], ["O", 0.2707, 0.7026, 0.5641], ["O", 0.3651, 0.4607, 0.7578], ["O", 0.8115, 0.1649, 0.933], ["La", 0.0621, 0.4083, 0.894], ["O", 0.6856, 0.4345, 0.5576], ["O", 0.79, 0.7169, 0.9306], ["O", 0.4321, 0.1581, 0.9139], ["O", 0.3708, 0.6725, 0.6319], ["O", 0.9891, 0.4142, 0.6157], ["O", 0.1877, 0.0712, 0.6344], ["O", 0.7561, 0.108, 0.8571], ["O", 0.1289, 0.1566, 0.4446], ["O", 0.2434, 0.8672, 0.8008], ["La", 0.5884, 0.785, 0.9292], ["O", 0.2223, 0.5206, 0.9381], ["O", 0.5534, 0.932, 0.7167], ["O", 0.1582, 0.3713, 0.4702], ["O", 0.582, 0.2137, 0.9689], ["La", 0.0986, 0.9532, 0.9406], ["O", 0.2014, 0.595, 0.7782], ["O", 0.9373, 0.8636, 0.9029], ["Si", 0.0192, 0.3725, 0.5711], ["Si", 0.8766, 0.1617, 0.5862], ["O", 0.7867, 0.9337, 0.7246], ["O", 0.8737, 0.0253, 0.5814], ["Si", 0.8392, 0.3074, 0.9362], ["O", 0.7793, 0.4922, 0.7852], ["O", 0.1711, 0.9912, 0.7445], ["Si", 0.0245, 0.7518, 0.6568], ["Si", 0.1287, 0.9069, 0.7787], ["O", 0.7472, 0.7617, 0.5029], ["O", 0.5955, 0.6427, 0.8031], ["Si", 0.1253, 0.2386, 0.4836], ["La", 0.5896, 0.0059, 0.845], ["O", 0.6064, 0.5929, 0.4651], ["Si", 0.4593, 0.2138, 0.7874], ["O", 0.5158, 0.5364, 0.7075]]}, "structure_after_r2scan": {"lattice_angstrom": [[11.782, 0.0, 0.0], [0.0, 11.782, 0.0], [0.0, 0.0, 33.745]], "sites_fractional": [["Ga", 0.0195, 0.0454, 0.4279], ["In", 0.3311, 0.3093, 0.443], ["Ga", 0.0592, 0.497, 0.4379], ["In", 0.2295, 0.7439, 0.438], ["Ga", 0.5271, 0.0214, 0.4342], ["In", 0.6556, 0.2071, 0.4528], ["Ga", 0.505, 0.5226, 0.4353], ["In", 0.7297, 0.7217, 0.4445], ["As", 0.1029, 0.3941, 0.3774], ["As", 0.3902, 0.1447, 0.3928], ["As", 0.1107, 0.8804, 0.3921], ["As", 0.3852, 0.6435, 0.3924], ["As", 0.6142, 0.3751, 0.3977], ["As", 0.8623, 0.146, 0.3975], ["As", 0.6215, 0.8709, 0.3948], ["As", 0.8909, 0.6356, 0.3958], ["Ga", 0.9876, 0.2393, 0.3492], ["In", 0.252, 0.0048, 0.3517], ["Ga", 0.9979, 0.7549, 0.3494], ["In", 0.2677, 0.5122, 0.3474], ["Ga", 0.5083, 0.2606, 0.349], ["In", 0.7554, 0.0028, 0.3514], ["Ga", 0.5039, 0.7552, 0.3488], ["In", 0.7564, 0.5023, 0.3538], ["As", 0.1151, 0.125, 0.3055], ["As", 0.385, 0.375, 0.3055], ["As", 0.1151, 0.625, 0.3055], ["As", 0.385, 0.875, 0.3055], ["As", 0.6151, 0.125, 0.3055], ["As", 0.885, 0.375, 0.3055], ["As", 0.6151, 0.625, 0.3055], ["As", 0.885, 0.875, 0.3055], ["Ga", 0.0, 0.0, 0.2619], ["In", 0.25, 0.25, 0.2619], ["Ga", 0.0, 0.5, 0.2619], ["In", 0.25, 0.75, 0.2619], ["Ga", 0.5, 0.0, 0.2619], ["In", 0.75, 0.25, 0.2619], ["Ga", 0.5, 0.5, 0.2619], ["In", 0.75, 0.75, 0.2619], ["As", 0.1151, 0.375, 0.2182], ["As", 0.385, 0.125, 0.2182], ["As", 0.1151, 0.875, 0.2182], ["As", 0.385, 0.625, 0.2182], ["As", 0.6151, 0.375, 0.2182], ["As", 0.885, 0.125, 0.2182], ["As", 0.6151, 0.875, 0.2182], ["As", 0.885, 0.625, 0.2182], ["Ga", 0.0, 0.25, 0.1746], ["In", 0.25, 0.0, 0.1746], ["Ga", 0.0, 0.75, 0.1746], ["In", 0.25, 0.5, 0.1746], ["Ga", 0.5, 0.25, 0.1746], ["In", 0.75, 0.0, 0.1746], ["Ga", 0.5, 0.75, 0.1746], ["In", 0.75, 0.5, 0.1746], ["As", 0.1151, 0.125, 0.1309], ["As", 0.385, 0.375, 0.1309], ["As", 0.1151, 0.625, 0.1309], ["As", 0.385, 0.875, 0.1309], ["As", 0.6151, 0.125, 0.1309], ["As", 0.885, 0.375, 0.1309], ["As", 0.6151, 0.625, 0.1309], ["As", 0.885, 0.875, 0.1309], ["Ga", 0.9947, 0.0046, 0.0845], ["In", 0.2497, 0.246, 0.0866], ["Ga", 0.0037, 0.4918, 0.0854], ["In", 0.2503, 0.7458, 0.0879], ["Ga", 0.5104, 0.9919, 0.0897], ["In", 0.7552, 0.2463, 0.0861], ["Ga", 0.5025, 0.4961, 0.0905], ["In", 0.7517, 0.751, 0.0863], ["As", 0.1195, 0.3632, 0.0386], ["As", 0.3899, 0.1088, 0.0472], ["As", 0.1312, 0.8844, 0.0436], ["As", 0.3731, 0.5964, 0.0472], ["As", 0.6262, 0.3912, 0.0465], ["As", 0.862, 0.1147, 0.0358], ["As", 0.6224, 0.8819, 0.0421], ["As", 0.8765, 0.6104, 0.0432], ["Ga", 0.0115, 0.2196, 0.9988], ["In", 0.3295, 0.9309, 0.0042], ["Ga", 0.0094, 0.7403, 0.0134], ["In", 0.2773, 0.46, 0.9929], ["Ga", 0.4997, 0.2584, 0.0162], ["In", 0.6829, 0.0479, 0.9801], ["Ga", 0.506, 0.7202, 0.016], ["In", 0.7257, 0.526, 0.9905], ["O", 0.6428, 0.6389, 0.6544], ["La", 0.8884, 0.9939, 0.6596], ["O", 0.2227, 0.9062, 0.4797], ["Si", 0.0802, 0.0496, 0.8464], ["O", 0.3574, 0.2023, 0.7495], ["O", 0.3632, 0.1482, 0.5993], ["O", 0.8118, 0.6999, 0.8057], ["O", 0.0023, 0.8184, 0.6157], ["O", 0.4394, 0.9709, 0.476], ["Si", 0.3915, 0.6645, 0.5836], ["O", 0.9732, 0.1032, 0.8723], ["La", 0.875, 0.8274, 0.5513], ["O", 0.0654, 0.8409, 0.5323], ["O", 0.1422, 0.405, 0.5542], ["O", 0.9572, 0.4633, 0.8377], ["O", 0.5961, 0.6406, 0.9793], ["O", 0.1905, 0.2622, 0.7032], ["Si", 0.9143, 0.4561, 0.7924], ["O", 0.3724, 0.2423, 0.8252], ["La", 0.1939, 0.8786, 0.5891], ["Si", 0.8461, 0.154, 0.8839], ["Si", 0.7228, 0.5975, 0.8109], ["O", 0.3594, 0.1284, 0.6782], ["O", 0.3556, 0.7738, 0.6991], ["O", 0.4726, 0.6818, 0.87], ["O", 0.364, 0.7456, 0.483], ["O", 0.5559, 0.2916, 0.7826], ["O", 0.9945, 0.2302, 0.5712], ["O", 0.2887, 0.5553, 0.6924], ["O", 0.5191, 0.3555, 0.9072], ["O", 0.2156, 0.3062, 0.8786], ["Si", 0.6917, 0.3023, 0.5345], ["O", 0.2478, 0.2156, 0.4921], ["O", 0.9799, 0.1435, 0.6986], ["O", 0.9601, 0.318, 0.9566], ["O", 0.0578, 0.7769, 0.7674], ["O", 0.2993, 0.9899, 0.9469], ["O", 0.9368, 0.6453, 0.6651], ["Si", 0.6406, 0.568, 0.6956], ["O", 0.1139, 0.6523, 0.9873], ["La", 0.3722, 0.1167, 0.5353], ["O", 0.7408, 0.9165, 0.9441], ["O", 0.3942, 0.3519, 0.691], ["O", 0.5318, 0.9842, 0.9492], ["O", 0.1608, 0.7192, 0.6591], ["O", 0.0792, 0.1097, 0.9711], ["O", 0.4671, 0.8301, 0.8087], ["O", 0.4275, 0.9426, 0.8845], ["O", 0.6843, 0.9609, 0.6575], ["O", 0.3991, 0.4527, 0.4685], ["La", 0.7161, 0.3037, 0.7373], ["Si", 0.8468, 0.8287, 0.9414], ["O", 0.3621, 0.9421, 0.6328], ["La", 0.8553, 0.7478, 0.7349], ["O", 0.9787, 0.5698, 0.7717], ["O", 0.7763, 0.3088, 0.4927], ["O", 0.483, 0.0735, 0.7913], ["O", 0.4182, 0.7971, 0.9792], ["Si", 0.2715, 0.4814, 0.7934], ["La", 0.2797, 0.7908, 0.8615], ["Si", 0.3171, 0.0722, 0.6357], ["La", 0.5265, 0.8208, 0.6482], ["O", 0.184, 0.7462, 0.9199], ["O", 0.1701, 0.0322, 0.5405], ["O", 0.023, 0.5857, 0.9174], ["O", 0.1528, 0.1563, 0.8255], ["O", 0.7846, 0.6657, 0.5783], ["La", 0.068, 0.2377, 0.6453], ["Si", 0.4804, 0.2636, 0.9388], ["O", 0.1431, 0.6079, 0.4629], ["O", 0.9222, 0.4185, 0.5365], ["O", 0.4006, 0.3224, 0.9749], ["Si", 0.6675, 0.9919, 0.7053], ["Si", 0.239, 0.2668, 0.8348], ["La", 0.8163, 0.5349, 0.6244], ["Si", 0.3258, 0.2385, 0.7042], ["O", 0.6411, 0.8154, 0.856], ["O", 0.0354, 0.9795, 0.807], ["O", 0.1964, 0.3619, 0.8012], ["O", 0.9884, 0.8432, 0.6912], ["O", 0.9229, 0.4514, 0.459], ["La", 0.3788, 0.9199, 0.7488], ["O", 0.9327, 0.8389, 0.9791], ["O", 0.7131, 0.5577, 0.857], ["Si", 0.4177, 0.0191, 0.9247], ["La", 0.8965, 0.675, 0.8715], ["O", 0.8785, 0.1783, 0.631], ["O", 0.7491, 0.3949, 0.9498], ["O", 0.3615, 0.9148, 0.5424], ["Si", 0.0788, 0.6528, 0.791], ["Si", 0.289, 0.6816, 0.6725], ["O", 0.0814, 0.6845, 0.837], ["O", 0.4251, 0.5502, 0.5595], ["Si", 0.3884, 0.4775, 0.7115], ["O", 0.6772, 0.1269, 0.7157], ["O", 0.0119, 0.9947, 0.4793], ["Si", 0.9068, 0.3599, 0.4931], ["O", 0.3386, 0.5103, 0.8331], ["La", 0.0716, 0.1802, 0.7517], ["O", 0.1568, 0.9709, 0.8737], ["La", 0.5175, 0.4671, 0.8543], ["Si", 0.1127, 0.9508, 0.5075], ["Si", 0.1367, 0.6312, 0.9407], ["O", 0.6985, 0.6431, 0.7297], ["O", 0.9966, 0.2535, 0.4901], ["O", 0.7655, 0.2179, 0.5632], ["O", 0.7116, 0.448, 0.6895], ["O", 0.8655, 0.2948, 0.8874], ["Si", 0.5431, 0.7407, 0.8332], ["O", 0.5839, 0.2367, 0.5146], ["Si", 0.3553, 0.8761, 0.4969], ["La", 0.626, 0.6172, 0.537], ["O", 0.9231, 0.3374, 0.7679], ["La", 0.2579, 0.5311, 0.5183], ["O", 0.5055, 0.7431, 0.5817], ["O", 0.268, 0.6984, 0.5658], ["O", 0.3584, 0.4541, 0.7576], ["O", 0.8068, 0.1584, 0.9333], ["La", 0.059, 0.4024, 0.895], ["O", 0.6764, 0.4261, 0.5532], ["O", 0.7852, 0.7072, 0.9334], ["O", 0.4251, 0.1554, 0.9152], ["O", 0.3691, 0.6676, 0.6327], ["O", 0.9847, 0.4142, 0.6125], ["O", 0.1775, 0.0706, 0.6338], ["O", 0.7476, 0.1068, 0.8571], ["O", 0.1207, 0.167, 0.4325], ["O", 0.236, 0.8611, 0.8002], ["La", 0.5811, 0.7823, 0.9292], ["O", 0.2198, 0.5178, 0.9384], ["O", 0.5474, 0.93, 0.7155], ["O", 0.16, 0.3802, 0.4618], ["O", 0.5784, 0.2082, 0.9697], ["La", 0.092, 0.9494, 0.9403], ["O", 0.1948, 0.5877, 0.7785], ["O", 0.9286, 0.8557, 0.9038], ["Si", 0.017, 0.3716, 0.5681], ["Si", 0.8755, 0.1584, 0.5833], ["O", 0.7796, 0.9293, 0.7244], ["O", 0.879, 0.0219, 0.5783], ["Si", 0.836, 0.3003, 0.9366], ["O", 0.7735, 0.4838, 0.7873], ["O", 0.1625, 0.986, 0.7442], ["Si", 0.0225, 0.7508, 0.6575], ["Si", 0.121, 0.9005, 0.7782], ["O", 0.7531, 0.7634, 0.5026], ["O", 0.5887, 0.6367, 0.8038], ["Si", 0.1241, 0.2469, 0.4716], ["La", 0.5847, 0.0012, 0.8429], ["O", 0.6117, 0.5992, 0.4642], ["Si", 0.4496, 0.2063, 0.7859], ["O", 0.5102, 0.5359, 0.7085]]}, "definitions": "The barrier for holes is the channel's valence edge less the insulator's, and that for electrons is the insulator's conduction edge less the channel's. By our own rule, the glass's valence edge passes over one filled level for every 20 anions, which in oxides usually puts it 0.2 to 0.7 eV under the highest, and with nitrogen can put it further. Its conduction edge passes over up to as many empty levels that are spread over fewer than ten atoms.", "run_times": ["r²SCAN and HSE06 on the channel's crystal in our DFT code (8 atoms): 279 s on 16 vCPUs (AMD EPYC).", "melt, quench and vibrations of the glass with PET-MAD, 6 runs (112 atoms): 1,949 to 2,708 s each on 4 vCPUs (AMD EPYC).", "r²SCAN relaxation of the glass in our DFT code, 6 runs (112 atoms): 209 to 543 s each on 16 vCPUs (AMD EPYC).", "levels of the glass in our DFT code, once with HSE06 and twice with dielectric-dependent PBE0, 6 runs (112 atoms): 307 to 638 s each on 16 vCPUs (AMD EPYC).", "melt and quench of the insulator on the channel with PET-MAD, 10 runs (240 atoms): 573 to 1,141 s each on 16 vCPUs (AMD EPYC, Intel Xeon).", "r²SCAN relaxation of the stack in our DFT code, 10 runs (240 atoms): 208 to 1,021 s each on 16 vCPUs (AMD EPYC, Intel Xeon)."]}